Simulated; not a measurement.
{"formula": "Sb2(SO4)3", "space_group": "R-3c", "property": "orbital make-up of the electronic states", "method": {"name": "r²SCAN, with Löwdin's projections of the states", "program": "our DFT code", "known_error": "In our tests on 61 crystals, our DFT code and VASP agreed within 0.05 eV on a centre and 1 point on a share nine times in ten, but another choice of orbitals often changes a share by 10 to 60% of itself, and typically moves a centre by 0.1 eV, or by 0.3 for an early metal's d and 0.7 for a metal's p."}, "notes": ["Our DFT code projects the states on free atoms' orbitals, made orthogonal by Löwdin's method, and our own script averages over energy, so counts and shares are approximate.", "A shell's centre is the mean energy of the middle 80% of its filled states, over all its element's atoms, and its marks are the means around their 10% and 90% points. Its count includes its share of the bonds, so a formally empty shell has one too.", "What a shell has below the lowest energy that is counted, as in the 2s bands of N, O and F, is left out, so its count can be short.", "Energies are from the valence-band top, and states are counted down to −12 eV, or −17 for Sb 5s. A shell may have gaps between its marks, so its centre is a mean and needn't be a level. Weight in a distant band can pull a mark far out, and the centre too.", "The shares of the highest filled and the lowest empty state are means over any states that are degenerate with them. Those within 0.3 eV can differ, since a flatter band nearby can outweigh that state.", "The rest of the states lies in shells that aren't named, such as most elements' outer s, or in no orbital, as between the atoms.", "These states are calculated without spin–orbit coupling, which would split Sb 5p.", "The remaining notes are on the crystal's structure and ground state.", "The gap in r²SCAN is typically 20 to 30% too narrow, by our tests.", "With spin–orbit coupling a gap in r²SCAN is usually too narrow, so it needn't be nearer the real one than the gap without."], "caution": "The crystal's structure or ground state is in some doubt; see the notes after the results.", "values": {"filled_shells": {"Sb 5s": {"electrons_per_atom": 1.7, "centre_eV": -6.38, "lower_mark_eV": -11.9, "upper_mark_eV": -0.9}, "Sb 5p": {"electrons_per_atom": 1.4, "centre_eV": -5.42, "lower_mark_eV": -9.6, "upper_mark_eV": -1.3}, "S 3p": {"electrons_per_atom": 1.2, "centre_eV": -6.93, "lower_mark_eV": -9.0, "upper_mark_eV": -4.0}, "O 2p": {"electrons_per_atom": 4.8, "centre_eV": -3.77, "lower_mark_eV": -8.1, "upper_mark_eV": -1.3}}, "shares_within_0.3_eV_of_the_valence_band_top_percent": {"O 2p": 73, "Sb 5s": 19, "Sb 5p": 6, "S 3p": 1, "the rest": 2}, "shares_within_0.3_eV_of_the_conduction_band_bottom_percent": {"Sb 5p": 63, "O 2p": 10, "S 3p": 3, "Sb 5s": 2, "the rest": 21}, "shares_of_the_highest_filled_state_percent": {"O 2p": 72, "Sb 5s": 20, "Sb 5p": 6, "the rest": 2}, "shares_of_the_lowest_empty_state_percent": {"Sb 5p": 63, "O 2p": 9, "S 3p": 4, "Sb 5s": 2, "the rest": 22}}, "structure": {"cell": {"a": 9.269, "c": 20.336}, "sites": [["Sb", "12c", 0, 0, 0.1477], ["S", "18e", 0.3459, 0, 0.25], ["O", "36f", -0.0008, 0.2627, 0.3104], ["O", "36f", -0.0364, 0.1468, 0.9185]], "relaxed_in": "r²SCAN", "starting_structure": "a calculated one from the Materials Project"}, "ground_state": {"method": "r²SCAN", "program": "our DFT code", "energy_above_hull_meV_per_atom": 18, "magnetic_order": "none"}, "notes_on_the_results": {"notes": ["The remaining notes are on the crystal's structure and ground state.", "The crystal's relaxation moved far from the starting structure.", "The crystal lies 18 meV per atom above another structure of this formula, one from OQMD in space group P2_1/c."]}, "run_times": {"this_property": ["Our DFT code, r²SCAN single point with density of states (34 atoms, 4×4×4 k-mesh, 8×8×8 k-mesh for the density of states): 31 s on 16 vCPUs (AMD EPYC)."]}}